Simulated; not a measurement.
{"formula": "Y4Zr3O12", "space_group": "P-1", "property": "barrier to an ion's migration", "of": {"ion": "Y", "charge": 3, "mechanism": "vacancy", "path": "the easiest"}, "method": {"name": "HSE06 in a supercell, on paths from nudged elastic bands in the learned potential PET-MAD", "program": "The DFT code, with UPET 0.3.1 and ASE 3.30 for the paths", "known_error": "In our tests on 21 barriers of charged defects in insulators, nearly all of them vacancies, HSE06 missed the measured one by 0.16 eV on average and was too low in 17, where r²SCAN missed by 0.13 eV; none of those had a charge of over 2, for which supercells err more."}, "notes": ["The barrier is the least energy, above the lowest form of one isolated vacancy, at which the hops that were found join into an endless path. The energy to make the vacancy, its binding to other defects, and zero-point motion are left out.", "The supercell has 76 atoms and repeats every 9.1 Å, with the crystal's lattice held. The vacancy is made by removing Y³⁺, against a uniform background charge, so no polaron goes with it. A real vacancy may take a lower charge than that. The lattice is r²SCAN's, and HSE06's own could give another barrier. The potential has no notion of charge, so its own energies may be those of another charge.", "The potential's own figures come from structures that the learned potential PET-MAD relaxed and DFT didn't. The potential was trained on r²SCAN, and has no notion of charge.", "HSE06 samples the supercell's whole zone with one special k-point.", "An element's sites are numbered in the order in which the structure lists them.", "The search follows a limited number of forms and hops, and can miss a lower path.", "Fixed settings of the search for hops, unless a run says otherwise: BFGS relaxes the defect's forms to 0.015 eV/Å or for 150 steps, whichever comes first. Each hop is first relaxed halfway along, in up to 5 of the roomiest ways past the atoms in between. Only hops that may bear on a barrier, and a few more, get a band, by one of those ways. Another way gets one only if its middle lies below that band's top, so a lower way can be missed. A band starts with 5 to 9 images between its ends, and has springs of 1 eV/Å² and the improved tangent. FIRE moves it to 0.3 eV/Å or for 25 steps, and then, with its top image climbing and looser limits for the others, to 0.04 eV/Å or for 80 steps. A band that passes a resting place is split there. A top image that hasn't settled is then moved on its own, by BFGS. A hop is given up if its ends relax to other places, if over 0.12 eV/Å is left on its top image, or if an atom jumps over 2.2 Å between images. In a larger cell BFGS relaxes each form and saddle to 0.01 eV/Å or for 110 steps, with a saddle kept from moving along its unstable mode, or along its band if none is found. It counts as lost there if its fastest atom's distance to one of its 4 nearest neighbours changes by over 0.3 Å. Any band still running 120 minutes into the search is stopped, and so is any relaxation at 180 minutes.", "Fixed settings of the denser bands in PET-MAD: up to 12 hops that still have no saddle, and may decide the easiest path or the barrier that was asked for, get such bands from two starts, and keep the lower. Those have 7 to 35 images between their ends, whatever number the run has set, and springs of 5 eV/Å². FIRE moves them whole for up to 250 steps, and only then do their top images climb, by BFGS. They are given up 220 minutes into the search, and in this potential the search's other two limits on time are 180 minutes longer than usual.", "Fixed settings of DFT's correction of a hop: it takes up to 10 quasi-Newton steps, which start from the potential's force constants and move no atom over 0.2 Å. They end once the next is predicted to change the energy by under 0.02 eV, or 0.06 after the last that is allowed, and that change is added. A saddle whose first forces reach 0.15 eV/Å (rms) is also tested by a step off it, if any step is left. HSE06 takes its own such steps after the semilocal functional's, from that one's geometry and force constants wherever it has settled the cell.", "The remaining notes are on the crystal's structure and ground state.", "The gap in r²SCAN is typically 20 to 30% too narrow, by our tests."], "caution": "Some of these results are doubtful; see the notes after them.", "structure": {"cell": {"a": 6.318, "b": 6.37, "c": 6.552, "alpha": 99.88, "beta": 98.48, "gamma": 99.61}, "sites": [["Y", "2i", 0.3027, 0.1345, 0.6097], ["Y", "2i", 0.3871, 0.6996, 0.8659], ["Zr", "1a", 0, 0, 0], ["Zr", "2i", 0.1518, 0.6025, 0.3301], ["O", "2i", 0.0224, 0.6788, 0.8823], ["O", "2i", 0.0787, 0.9126, 0.3046], ["O", "2i", 0.1716, 0.4303, 0.5746], ["O", "2i", 0.3138, 0.0662, 0.9406], ["O", "2i", 0.4114, 0.8115, 0.5657], ["O", "2i", 0.4137, 0.5837, 0.1795]], "relaxed_in": "r²SCAN", "starting_structure": "a calculated one from the Materials Project"}, "values": {"barrier_eV": 2.7, "path_crosses_the_crystal": "along c", "hops_calculated_in_DFT": [{"between": "Y1 and Y2", "length_Å": 3.62, "saddle_above_the_lowest_form_eV": 2.52}, {"between": "Y1 and Y2", "length_Å": 4.11, "saddle_above_the_lowest_form_eV": 2.61}, {"between": "Y1 and Y2", "length_Å": 3.58, "saddle_above_the_lowest_form_eV": 2.7}, {"between": "Y1 and Y2", "length_Å": 3.55, "saddle_above_the_lowest_form_eV": 3.23}], "neighbours_of_the_moving_ion": {"at_the_limiting_saddle": "3 O at 2.04 to 2.22 Å", "nearest_other_atom_there": "O at 2.41 Å", "nearest_O_there_had_they_not_moved": "1.74 to 2.09 Å", "nearest_O_when_it_is_on_its_lattice_site": "7 at 2.22 to 2.44 Å"}, "by_the_learned_potential_alone": {"barrier_without_size_correction_eV": 2.76, "energies_along_the_limiting_hop_without_size_correction_eV": [0.0, 0.54, 2.03, 2.76, 2.56, 2.47, 1.85, 0.63, 0.27], "limiting_hop_bows_by_Å": 0.8}}, "ground_state": {"method": "r²SCAN", "program": "dft", "energy_above_hull_meV_per_atom": 0, "magnetic_order": "none"}, "notes_on_the_results": {"notes": ["As the potential relaxes it in this supercell, without DFT, the vacancy is lowest at Y1. It is 0.26 eV higher at Y2.", "The barrier isn't corrected for the strain between the defect and its periodic copies, which is often worth 0.1 eV. The potential's correction, from a cell of 304 atoms (16.0 Å), wasn't applied, since not every form and saddle could be followed into that cell. With the larger cell's energies, the potential's own barrier would go from 2.76 to 2.68 eV. No elastic band was run there, and its forms and saddles were only relaxed again, so one of them may have turned into another. By a sum over point charges, the charge's interaction with its copies makes the barrier too high by about 2.1 eV divided by the static permittivity, which wasn't calculated.", "For comparison, r²SCAN by the DFT code puts the limiting saddle 2.80 eV above the same form of the vacancy, in the same supercell, where HSE06 has 2.70.", "On the vacancy as r²SCAN had relaxed it, HSE06 found forces of 0.11 eV/Å (rms), and took 1 step, which moved atoms by up to 0.05 Å. On the saddle as r²SCAN had relaxed it, HSE06 found forces of 0.11 eV/Å (rms), and took 1 step, which moved atoms by up to 0.12 Å.", "Of 12 candidate hops, the potential has a finished band for 8. The search dropped 4 of the 12 beforehand, for lying over about 5 eV halfway or for sliding to another resting place. With no correction for the cell's size, it has the limiting hop's top at 2.76 eV. The lowest hops that this calculation left to the potential are one from Y1 to Y1, of 3.87 Å, with its top at 3.23 eV; one from Y1 to Y1, of 3.59 Å, at 3.78 eV; one from Y2 to Y2, of 3.69 Å, at 4.28 eV.", "HSE06's barrier was sought only for the easiest path. In the semilocal functional, the easiest path takes 2.80 eV, and joining hops into one network in all three directions takes 3.38 eV, by a calculation that rests partly on structures which only the potential relaxed.", "In the supercell the potential has 2.76 eV for the saddle that limits its own easiest path, and on the same structures, with no atom moved, a second potential, PET-OMat, has 2.55 eV."]}, "run_times": {"this_property": ["HSE06 single point, 11 runs: from 13 s (19 atoms, 18 k-points) to 48 s (75 atoms, 1 k-point, charged cell) on 16 vCPUs (AMD EPYC), summing to 6.9 min.", "r²SCAN single point, 11 runs: from 6 s (19 atoms, 18 k-points) to 22 s (75 atoms, 1 k-point, charged cell) on 4 vCPUs (AMD EPYC), summing to 3.2 min.", "The learned potential PET-MAD, relaxations and nudged elastic bands for a vacancy's hops, then single points of the smaller cell in PET-OMat (75 atoms, at least 8 paths, minima and saddles relaxed again with 303 atoms): 16 min on 16 vCPUs (AMD EPYC).", "The learned potential PET-MAD, finite-difference Hessian to precondition DFT's steps, 5 runs (75 atoms): 80 s to 1.8 min each on 4 vCPUs (AMD EPYC), summing to 7.8 min.", "Together these used 6.9 vCPU-hours."]}}